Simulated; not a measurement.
{"fragment": "CH3N(CH3)CH2CHCH2", "formula": "C5H11N", "face": "NiSi(111)", "about": "Part of a network of reactions for the thermal atomic layer deposition of NiSi on itself. The slab was cut from the crystal at rev-vdW-DF2's lattice (a = 5.156, b = 3.364, c = 5.600 Å), and is 8.2 Å thick, with its lowest 57% of atoms held and Ni and Si outermost. In rev-vdW-DF2 it had the lowest surface energy, by only 1 to 3%, of 39 endings of 9 low-index faces that aren't polar, each in its smallest cell, at chemical potentials midway between those of the film's equilibria with its two neighbouring solids. In rev-vdW-DF2's tests of this slab with Cl, CO and an adatom, a finer k-mesh than the energies' moved an energy of adsorption by up to 0.01 eV (0.8%), a wider cell (where the site was the same) by 0.009 eV (0.7%), and more held layers by 0.03 eV (2.3%), where the percentages are of those energies' mean size.", "method": "Plane-wave PAW DFT. rev-vdW-DF2 made the structures and vibrations, from starts that learned potentials proposed, and r²SCAN+rVV10, optB88-vdW and RPBE are single points on those structures. optB88-vdW is close kin to rev-vdW-DF2, so their agreement shows little, and RPBE has no dispersion, so it binds large fragments too weakly. A star marks what is adsorbed. Each fragment is alone in its cell on a clean face, where a film that grows is crowded and rough. Energies are electronic, with no zero-point energy unless they say so. The slab is Ni42Si48, with its lowest 51 atoms held, in a cell of 1.16 nm² by 25 Å, with a dipole correction. Its k-mesh is 2×2 shifted for structures and 3×3 shifted for energies, which are extrapolated from a Gaussian smearing of 0.2 eV. Each energy had a search for lower electronic states. rev-vdW-DF2's also tested for a magnet, and the other methods have spin only where it found one. Free molecules and solids were relaxed in rev-vdW-DF2 too, in cells and meshes of their own, and each method has one cutoff for them and the slab. Atoms count as bonded within 1.22 times the sum of their covalent radii plus 0.1 Å, and hollows of different stacking aren't told apart. Wavenumbers are with the slab held still, so by the reduced mass the stretch of a bond to one of its atoms is too low, by up to about half where that atom is much the lighter.", "search": "The learned potential PET-MAD relaxed 112 starts, which were made by docking it at random sites. It then tried 96 changes to the lowest. Another learned potential relaxed 144 more starts. DFT relaxed 4 of the proposed structures.", "known_errors": ["Against 9 binding energies of H, O and small molecules on Ru, Rh and Ir, derived from measurements, the mean absolute error was 0.33 eV (29% of the mean size) in rev-vdW-DF2, 0.49 (43%) in r²SCAN+rVV10, 0.33 (29%) in optB88-vdW and 0.29 (25%) in RPBE. In rev-vdW-DF2, all of them were too strong. RPBE's error is mostly that of NH₃ and two alkanes, which it binds too weakly or not at all. In rev-vdW-DF2, 7 differences between them of over 0.2 eV (0.61 on average) were 25% off, and 100% had the right sign. So rev-vdW-DF2 missed our pass mark (0.2 eV and 25%, with differences under 50% off and 85% right in sign). Trends between faces are barely tested. No measured case had a halogen, a precursor or a large ligand, or was on Mo or a compound.", "A random 75 early fragments were searched again, about three times as hard and from another seed. In rev-vdW-DF2 that found a state over 0.1 eV lower (3% of a mean formation energy) in 6 of them, by at most 0.8 eV. The larger ones among them had had about 50 to 65 starts on PET-MAD, where later ones have 112."], "adsorption_energy_eV": {"reaction": "CH3N(CH3)CH2CHCH2(g) → CH3N(CH3)CH2CHCH2*", "rev-vdW-DF2": -2.39, "r²SCAN+rVV10": -2.73, "optB88-vdW": -2.4, "RPBE": -0.87, "range": "1.86 eV, 89% of their mean size (0.34 eV without RPBE)", "signs": "agree"}, "formation_energy_eV": {"reaction": "5 CH4(g) + NH3(g) → CH3N(CH3)CH2CHCH2* + 6 H2(g)", "rev-vdW-DF2": 2.95, "r²SCAN+rVV10": 3.27, "optB88-vdW": 2.9, "RPBE": 5.29, "range": "2.39 eV, 66% of their mean size (0.37 eV without RPBE)", "signs": "agree"}, "desorption": {"about": "Whole, by detailed balance with an ideal gas, assuming that every collision sticks with no barrier, on 15 sites a nm². It may react sooner. The adsorbate's atoms vibrate harmonically on a rigid slab, with imaginary modes and those under 50 cm⁻¹ raised to that, which understates the entropy of what is loosely bound.", "°C": [200, 300, 400], "rev-vdW-DF2_zero_point_change_on_adsorbing_eV": 0.1, "free_energy_of_adsorption_at_10_Pa_eV": {"rev-vdW-DF2": [-0.78, -0.45, -0.13], "r²SCAN+rVV10": [-1.11, -0.79, -0.47], "optB88-vdW": [-0.78, -0.46, -0.13]}, "log10_rate_constant_per_s": {"rev-vdW-DF2": [-4.3, -0.1, 2.9], "r²SCAN+rVV10": [-7.9, -3.0, 0.4], "optB88-vdW": [-4.4, -0.1, 2.9], "range": [3.6, 2.9, 2.5]}, "unbound_at_this_structure_or_too_weakly_bound_for_a_rate_in": ["RPBE"]}, "in_rev-vdW-DF2": {"bonded": "C to 1 Si (×2); N to 1 Si", "bonds_to_the_slab_Å": {"C1–Si(s)": [1.93], "C4–Si(s)": [1.99], "N9–Si(s)": [2.15]}, "own_bonds_Å": {"C1–C4": 1.54, "C4–C6": 1.52, "C6–N9": 1.51, "N9–C10": 1.49, "N9–C14": 1.49}, "bader_charge_e": -1.18, "bader_charges_e": {"C1": -0.62, "C4": -0.53, "C6": 0.27, "N9": -1.06, "C10": 0.27, "C14": 0.28}, "work_function_eV": {"clean": 4.92, "with_it": 3.7}, "largest_move_of_a_slab_atom_Å": 0.36, "wavenumbers_cm-1": "86 119 165 178 216 250 271 308 332 373 423 440 480 549 599 698 774 861 909 956 990 1023 1051 1065 1116 1119 1151 1157 1201 1271 1281 1361 1378 1388 1406 1412 1420 1433 1438 1446 2884 2914 2919 2927 2933 2963 2974 2986 3018 3021 3042", "poses_and_their_eV_above_it_on_the_structures_mesh": [["C to 1 Si (×2); N to 1 Si", 0.0], ["C to 1 Si (×2); N to 1 Si", 0.04], ["C to 1 Si (×2); N to 1 Si", 0.35], ["C to 1 Si; C to 1 Ni; N to 1 Si", 0.57]], "structure_Å": "C1 0.00 0.00 1.74; H2 -0.05 1.09 1.93; H3 0.59 -0.43 2.56; C4 -1.43 -0.57 1.67; H5 -2.12 0.16 2.13; C6 -1.72 -1.86 2.42; H7 -2.79 -2.07 2.32; H8 -1.49 -1.76 3.50; N9 -1.01 -3.11 1.97; C10 0.32 -3.24 2.63; H11 1.00 -2.45 2.28; H12 0.19 -3.18 3.72; H13 0.76 -4.21 2.35; C14 -1.83 -4.27 2.41; H15 -2.81 -4.25 1.91; H16 -1.32 -5.21 2.16; H17 -1.97 -4.21 3.50; Si(s) 0.91 -0.14 0.04; Si(s) -2.19 -0.72 -0.15; Si(s) -0.61 -3.13 -0.15"}, "run_times": ["a search for a fragment's poses with the learned potential PET-MAD (107 atoms): 1,691 s on 16 vCPUs (Intel Xeon).", "relaxations with a learned potential, and not DFT (107 atoms): 25 s on one shared H100.", "rev-vdW-DF2 relaxation of a slab, 5 runs (90 to 107 atoms): 40 to 216 s each on 16 vCPUs (AMD EPYC).", "rev-vdW-DF2 single point on a slab, with a search for lower electronic states, 3 runs (90 to 107 atoms): 27 to 255 s each on 16 vCPUs (AMD EPYC).", "r²SCAN+rVV10 single point on a slab, with a search for lower electronic states, 2 runs (90 to 107 atoms): 126 to 161 s each on 16 vCPUs (AMD EPYC).", "optB88-vdW single point on a slab, with a search for lower electronic states, 2 runs (90 to 107 atoms): 44 to 65 s each on 16 vCPUs (AMD EPYC).", "RPBE single point on a slab, with a search for lower electronic states, 2 runs (90 to 107 atoms): 29 to 32 s each on 16 vCPUs (AMD EPYC).", "rev-vdW-DF2 force constants of an adsorbate by finite differences in the DFT code, 3 runs (107 atoms): 425 to 569 s each on 16 vCPUs (AMD EPYC)."]}